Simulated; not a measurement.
{"formula": "Ir2TaSi", "space_group": "Cmcm", "property": "plasma frequency and Fermi velocity", "method": {"name": "r²SCAN", "program": "The DFT code and BoltzTraP2 26.3.1", "known_error": "In our tests on 28 metals, its plasma frequencies missed the measured ones by 13% in the median and were mostly too high, most of all in the magnets Fe and FeSn, at 1.7 and 2.6 times the measured."}, "notes": ["BoltzTraP2 interpolated the bands from 303 irreducible k-points. The sums over the Fermi surface are at 300 K, without spin–orbit coupling. The plasma frequency is Drude's, unscreened. All electrons are taken to have one mean free path λ, which isn't calculated. Correlations that make electrons heavier are left out."], "structure": {"cell": {"a": 3.696, "b": 9.38, "c": 6.786}, "sites": [["Ir", "8f", 0, 0.1376, 0.0433], ["Ta", "4c", 0, 0.4428, 0.25], ["Si", "4c", 0, 0.7244, 0.25]], "relaxed_in": "r²SCAN", "starting_structure": "a calculated one from the Alexandria database"}, "values": {"plasma_frequency_eV": 3.73, "rms_fermi_velocity_1e5_m_per_s": 4.73, "resistivity_times_mean_free_path_1e-16_ohm_m2": 18.6, "lowest_plasma_frequency_eV": 2.87, "highest_plasma_frequency_eV": 4.85, "resistivity_times_mean_free_path_along_best_axis_1e-16_ohm_m2": 12.5, "resistivity_times_mean_free_path_along_worst_axis_1e-16_ohm_m2": 24.8}, "ground_state": {"method": "r²SCAN", "program": "dft", "energy_above_hull_meV_per_atom": 69, "magnetic_order": "none"}, "notes_on_the_results": {"notes": ["The plasma frequency is 4.85 eV along a, 3.18 along c and 2.87 along b, with a root mean square of 3.73. On their own k-mesh, these sums have 0.35 states per eV and atom at the Fermi level.", "The resistivity times λ is 12.5 × 10⁻¹⁶ Ω m² along a, 24.1 along c and 24.8 along b, with a harmonic mean of 18.6."]}, "run_times": {"this_property": ["r²SCAN single point with band energies (8 atoms, 432 k-points, bands at 120 k-points): 16 s on 4 vCPUs (AMD EPYC).", "r²SCAN single point with band energies, 2 runs (8 atoms, 432 k-points): 7 s (bands at 303 k-points) and 10 s (bands at 320 k-points) on 16 vCPUs (AMD EPYC).", "BoltzTraP2, band interpolation and Boltzmann transport, 2 runs (8 atoms, 5 bands): 5 s (303 irreducible k-points) and 6 s (120 irreducible k-points) on 4 vCPUs (AMD EPYC).", "Together these used 6.3 vCPU-minutes."]}}